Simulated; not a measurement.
{"formula": "Ba3Ti2O6", "space_group": "I4/mmm", "property": "electric field gradients and quadrupole couplings", "method": {"name": "r²SCAN+U (U = 1.4 eV on Ti)", "program": "dft", "known_error": "In our tests on 74 crystals, none a known magnet or with a U, 83 quadrupole couplings lay typically 10% from the measured ones, but small ones can be far off, and in four salts with nearly degenerate d orbitals Fe's Mössbauer splittings were mostly 1.6 to 3 times too large."}, "notes": ["The gradients are for atoms at rest. Vzz is the tensor's principal value of largest size. A coupling is the size of eQVzz/h, for the isotope's tabulated quadrupole moment Q (Stone, IAEA, INDC(NDS)-0833, 2021). A site's number counts its element's sites in the structure's order.", "The gradients are those of the magnetic state, whose order, uneven filling of the orbitals or slight distortion can give a site a gradient or an asymmetry that the structure's symmetry forbids. Where it makes a site's atoms differ, the largest is given. An NQR line leaves out the hyperfine field of that order, which would split it.", "The remaining notes are on the crystal's structure and ground state.", "r²SCAN+U can choose the wrong magnetic order, or give one to a crystal that really has none.", "A U can give moments to a compound with one d electron that really has none, as it does the metal SrVO₃, and VO₂, whose ions really pair."], "caution": "Some of these results are doubtful; see the notes after them.", "structure": {"cell": {"a": 4.019, "c": 21.571}, "sites": [["Ba", "2a", 0, 0, 0], ["Ba", "4e", 0, 0, 0.1819], ["Ti", "4e", 0, 0, 0.3992], ["O", "4e", 0, 0, 0.3107], ["O", "8g", 0, 0.5, 0.0922]], "relaxed_in": "r²SCAN+U (U = 1.4 eV on Ti)", "starting_structure": "a calculated one from the Alexandria database"}, "values": {"sites": {"Ba1": {"Vzz_1e21_V_per_m2": -11.7, "asymmetry": 0.0, "isotope": "137Ba", "quadrupole_coupling_size_MHz": 66.9, "highest_NQR_line_MHz": 33.4}, "Ba2": {"Vzz_1e21_V_per_m2": -3.03, "asymmetry": 0.0, "isotope": "137Ba", "quadrupole_coupling_size_MHz": 17.3, "highest_NQR_line_MHz": 8.65}, "Ti": {"Vzz_1e21_V_per_m2": 5.88, "asymmetry": 0.0, "Vzz_axis": "along c (towards a neighbouring O)", "isotope": "49Ti", "quadrupole_coupling_size_MHz": 35.1, "highest_NQR_line_MHz": 7.52}, "O1": {"Vzz_1e21_V_per_m2": 0.72, "asymmetry": 0.0, "isotope": "17O", "quadrupole_coupling_size_MHz": 0.448, "highest_NQR_line_MHz": 0.134}, "O2": {"Vzz_1e21_V_per_m2": -2.82, "asymmetry": 0.31, "isotope": "17O", "quadrupole_coupling_size_MHz": 1.74, "highest_NQR_line_MHz": 0.514}}}, "ground_state": {"method": "r²SCAN+U", "program": "dft", "energy_above_hull_meV_per_atom": 58, "magnetic_order": "ferromagnetic", "kind_of_order_is_decided_in_this_method": false}, "notes_on_the_results": {"notes": ["At Ti, a coarser mesh of k-points changes the gradient by 6%.", "At Ba1, Ba2, O1 and O2, a coarser mesh of k-points may change the gradient by up to a quarter, or by 0.04 × 10²¹ V/m² where it is small.", "The remaining notes are on the crystal's structure and ground state.", "The lowest calculated mixture of competing phases rests on the fitted energy of Ti, with which that metal's compounds are usually off by 0.1 eV for each of its atoms, and seldom by over 0.3. Alloys and other metal-rich compounds of Ti are left out in r²SCAN+U, and one of them might lower the mixture.", "The magnetic order is undecided, since the lowest states are too close to rank with confidence.", "The electrons with a U may settle in several states, and this is the lowest that a search found in this cell.", "The crystal comes out as a metal with its U, which suits insulators: a U favours moments, and an order of charges or orbitals that would open a gap can be missed."]}, "run_times": {"this_property": ["r²SCAN+U single point with electric field gradients, 2 runs (11 atoms, spin-polarised): 16 s (576 k-points) and 27 s (1,024 k-points) on 16 vCPUs (AMD EPYC)."]}}